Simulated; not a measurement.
{"formula": "Li2Tl2NpSe4", "space_group": "C2/m", "property": "relaxed structure and formation energy", "method": {"name": "r²SCAN+rVV10", "program": "dft", "known_error": "On compounds of Pa to Cm in our tests, with or without rVV10, it missed over 50 measured formation enthalpies by 0.07 to 0.08 eV per atom and 147 volumes by 2.2% on average."}, "notes": ["A learned potential took the relaxation's first steps, and DFT finished it. No distortion of lower symmetry was looked for, except any that an order of spins or orbitals brings, so the crystal may be unstable against one.", "The values with spin–orbit coupling rest on a further run, with no atom moved and the spins started along c. All the others leave it out. With Pa to Cm we haven't tested the coupling's effect on the formation energy against measurement, and it can differ much between functionals and between programs.", "The hull is built from a list of measured and predicted phases of these elements, in the same method. Most of those were relaxed by a learned potential and then loosely by DFT, which in a few left the potential's cell as it was.", "In our tests the cohesive energies of Th to Cm missed by up to 1 eV per atom.", "Without spin–orbit coupling, which lowers free atoms of Tl, Pb, Bi and Po, the cohesive energy is too high.", "A label such as Se1 counts that element's sites, in the structure's order.", "The formation energy is relative to bcc Li, hcp Tl, α-Np and trigonal Se.", "Our list of phases has no other structure of this formula, so none was compared.", "A partly filled 5f shell has several states in r²SCAN, and a calculation can end in one that is up to 0.1 eV per atom above the lowest, with another gap and another ranking of the magnetic orders.", "The moments on neptunium are the spins alone, without the orbital moment, which opposes the spin and is usually as large or larger. The real moments on neptunium, and their order, may be quite different, or they may vanish.", "Neptunium has no stable isotope, so this crystal is radioactive.", "With spin–orbit coupling a gap in r²SCAN+rVV10 is usually too narrow, so it needn't be nearer the real one than the gap without.", "r²SCAN+rVV10 can choose the wrong magnetic order, or give one to a crystal that really has none."], "structure": {"cell": {"a": 15.271, "b": 4.216, "c": 7.638, "beta": 110.96}, "sites": [["Li", "4i", 0.3165, 0, 0.0108], ["Tl", "4i", 0.139, 0, 0.5603], ["Np", "2a", 0, 0, 0], ["Se", "4i", 0.1978, 0, 0.181], ["Se", "4i", 0.4843, 0, 0.2369]], "relaxed_in": "r²SCAN+rVV10", "before_relaxation": {"source": "a calculated one from the Alexandria database", "space_group": "C2/m", "cell": {"a": 15.402, "b": 4.257, "c": 7.716, "beta": 110.77}, "sites": [["Li", "4i", 0.3178, 0, 0.0119], ["Tl", "4i", 0.1397, 0, 0.565], ["Np", "2a", 0, 0, 0], ["Se", "4i", 0.1966, 0, 0.1781], ["Se", "4i", 0.4862, 0, 0.2333]]}}, "values": {"formation_energy_eV_per_atom": -1.167, "energy_above_hull_meV_per_atom": 20, "cohesive_energy_eV_per_atom": 3.8, "band_gap_eV": 1.02, "gap_is_direct": false, "least_direct_gap_eV": 1.17, "density_g_per_cm3": 7.05, "volume_Å3_per_atom": 25.51, "magnetic_order": "antiferromagnetic", "kind_of_order_is_decided_in_this_method": true, "net_moment_μB_per_formula_unit": 0.0, "formation_energy_with_spin_orbit_eV_per_atom": -1.13, "band_gap_with_spin_orbit_eV": 0.83, "dimensions_of_bonding": 3, "is_polar": false, "nearest_neighbours_Å": {"Li–Se": 2.53, "Np–Se": 2.84, "Tl–Se": 3.32}, "neighbours": {"Li": "4 Se (3 at 2.53 and 1 at 2.58 Å), 2 Li at 2.89 Å, 2 Np at 3.53 Å and 1 Tl at 3.54 Å [LiSe₄ tetrahedron, angles 105 to 113°]", "Tl": "7 Se at 3.32 to 3.53 Å and 1 Li at 3.54 Å", "Np": "6 Se at 2.84 Å [NpSe₆ octahedron, angles 84 to 96°]", "Se1": "3 Li (2 at 2.53 and 1 at 2.58 Å), 1 Np at 2.84 Å and 3 Tl (2 at 3.32 and 1 at 3.33 Å)", "Se2": "1 Li at 2.53 Å, 2 Np at 2.84 Å and 4 Tl (2 at 3.46 and 2 at 3.53 Å)"}, "lowest_mixture_of_other_formulas": [{"formula": "Tl4NpSe4", "space_group": "C2/m", "share_of_atoms": 0.5, "formation_energy_eV_per_atom": -0.881, "structure_is_from": "Alexandria"}, {"formula": "Li2Se", "space_group": "Fm-3m", "share_of_atoms": 0.333, "formation_energy_eV_per_atom": -1.42, "structure_is_from": "the Materials Project"}, {"formula": "NpSe2", "space_group": "Pbcm", "share_of_atoms": 0.167, "formation_energy_eV_per_atom": -1.643, "structure_is_by_analogy": true}], "energy_above_that_mixture_meV_per_atom": 20}, "notes_on_the_results": {"notes": ["Through its 4 Se, Li shares edges with 2 Li, 3 Tl and 2 Np, and corners with 2 Li (Li–Se–Li 113°), 7 Tl and 1 Np. Through its 7 Se, Tl shares faces with 3 Tl and 1 Np, edges with 3 Li, 4 Tl and 1 Np, and corners with 7 Li and 6 Np. Through its 6 Se, Np shares faces with 2 Tl, edges with 4 Li, 2 Tl and 2 Np, and corners with 2 Li and 12 Tl.", "Its gap is called direct or indirect in the zone of the magnetic cell, which is twice as large as the crystal's primitive cell and folds its bands. r²SCAN puts the filled 5f levels of neptunium too high and the empty ones too low, so the real gap may be much wider than r²SCAN's.", "A run with spin–orbit coupling can settle in several states, so it was started both afresh and from the saved density of a run without the coupling. The start from the density gives the values with the coupling, since it ended 133 meV per Np atom below the fresh start, which had a gap of 0.51 eV. These starts can't rule out a still lower state. Each run that read the density was on the DFT code, and its time includes a repeat of the run that saved it."]}, "run_times": {"relaxation_and_ground_state": ["The learned potential PET-OMat, first guess at the structure, which DFT may not use (9 atoms): 7 s on 4 vCPUs (AMD EPYC).", "r²SCAN+rVV10 single point, 6 runs (9 atoms, spin-polarised): from 4.6 min (48 k-points) to 7.1 min (72 k-points, light settings) on 4 vCPUs (Intel Xeon), summing to 31 min.", "r²SCAN+rVV10 single point, 6 runs (spin-polarised, light settings): from 2.0 min (9 atoms, 128 k-points) to 3.1 min (18 atoms, 30 k-points) on 16 vCPUs (Intel Xeon), summing to 16 min.", "r²SCAN+rVV10 single point (36 atoms, 32 k-points, spin-polarised, light settings): 16 min on 32 vCPUs (Intel Xeon).", "r²SCAN+rVV10 relaxation, 3 runs (9 atoms, spin-polarised): from 3.2 min (48 k-points, 10 steps) to 6.8 min (216 k-points, 2 steps) on 16 vCPUs (Intel Xeon), summing to 16 min.", "r²SCAN+rVV10 relaxation (18 atoms, 108 k-points, spin-polarised, 2 steps): 3.2 min on 32 vCPUs (Intel Xeon).", "r²SCAN+rVV10 relaxation, with its SCF unconverged, 3 runs (spin-polarised): from 78 s (9 atoms, 200 k-points) to 4.7 min (18 atoms, 108 k-points) on 16 vCPUs, summing to 8.8 min.", "r²SCAN+rVV10 single point with band energies, 3 runs (18 atoms, spin-polarised): from 2.5 min (24 k-points, bands at 9 k-points) to 10 min (108 k-points, bands at 35 k-points) on 16 vCPUs, summing to 21 min.", "r²SCAN+rVV10+SOC single point with band energies, 2 runs (18 atoms, 24 k-points): 5.6 min (bands at 9 k-points) and 48 min (with a search for the band edges over many further k-points) on 16 vCPUs (Intel Xeon).", "r²SCAN+rVV10+SOC single point with band energies, 2 runs (18 atoms, 24 k-points): 25 min (bands at 9 k-points) and 2.3 h (with a search for the band edges over many further k-points) on 4 vCPUs (Intel Xeon).", "Together these used 54 vCPU-hours."]}}